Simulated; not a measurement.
{"formula": "Zr2Ni4Al3", "space_group": "Cmce", "property": "relaxed structure and formation energy", "method": {"name": "r²SCAN", "program": "dft", "known_error": "On alloys and other crystals with few anions or none in our tests, it missed measured formation enthalpies by 0.05 eV per atom and volumes by 1.5% on average. Its competing phases and elements may have used any of our builds. Put on one zero, their energies agreed within 0.13 meV per atom in nine of ten, but about one magnetic run in fifty ended in another state."}, "notes": ["A learned potential took the relaxation's first steps, and DFT finished it. No distortion of lower symmetry was looked for, except any that an order of spins or orbitals brings, so the crystal may be unstable against one.", "The hull is built from a list of measured and predicted phases of these elements, in the same method. Most of those were relaxed by a learned potential and then loosely by DFT, which in a few left the potential's cell as it was.", "In our tests the cohesive energies of 22 transition metals missed by 0.4 eV per atom on average, and a compound carries its elements' errors in proportion.", "The states at the Fermi level are averaged over about 0.1 eV.", "A label such as Ni1 counts that element's sites, in the structure's order.", "The formation energy is relative to ω-Zr (lower in r²SCAN than its usual form), ferromagnetic fcc Ni and fcc Al.", "Our list of phases has no other structure of this formula, so none was compared."], "structure": {"cell": {"a": 5.173, "b": 14.478, "c": 6.901}, "sites": [["Zr", "8f", 0, 0.1024, 0.4086], ["Ni", "8e", 0.25, 0.4325, 0.25], ["Ni", "8f", 0, 0.1717, 0.0185], ["Al", "4a", 0, 0, 0], ["Al", "8e", 0.25, 0.2667, 0.25]], "relaxed_in": "r²SCAN", "before_relaxation": {"source": "a calculated one from the Alexandria database", "space_group": "Cmce", "cell": {"a": 5.236, "b": 14.588, "c": 6.924}, "sites": [["Zr", "8f", 0, 0.1021, 0.4078], ["Ni", "8e", 0.25, 0.4325, 0.25], ["Ni", "8f", 0, 0.1711, 0.0175], ["Al", "4a", 0, 0, 0], ["Al", "8e", 0.25, 0.2655, 0.25]]}}, "values": {"formation_energy_eV_per_atom": -0.575, "energy_above_hull_meV_per_atom": 85, "cohesive_energy_eV_per_atom": 5.1, "band_gap_eV": 0.0, "states_at_fermi_level_per_eV_per_atom": 0.77, "unenhanced_sommerfeld_coefficient_mJ_per_K2_per_mol_of_atoms": 1.81, "density_g_per_cm3": 6.4, "volume_Å3_per_atom": 14.36, "magnetic_order": "none", "dimensions_of_bonding": 3, "is_polar": false, "nearest_neighbours_Å": {"Ni–Al": 2.37, "Zr–Ni": 2.73}, "neighbours": {"Zr": "8 Ni (7 at 2.73 to 2.99 and 1 at 3.36 Å), 7 Al at 2.92 to 3.29 Å and 3 Zr (1 at 3.22 and 2 at 3.39 Å)", "Ni1": "3 Al (2 at 2.37 and 1 at 2.40 Å), 4 Ni (2 at 2.59 and 2 at 2.72 Å) and 4 Zr (2 at 2.73 and 2 at 2.99 Å)", "Ni2": "5 Al (2 at 2.43, 2 at 2.47 and 1 at 2.49 Å), 2 Ni at 2.72 Å and 4 Zr (2 at 2.82, 1 at 2.87 and 1 at 3.36 Å)", "Al1": "6 Ni (4 at 2.37 and 2 at 2.49 Å) and 6 Zr (4 at 3.05 and 2 at 3.19 Å) [icosahedron]", "Al2": "5 Ni (1 at 2.40, 2 at 2.43 and 2 at 2.47 Å), 2 Al at 2.59 Å and 4 Zr (2 at 2.92 and 2 at 3.29 Å)"}, "lowest_mixture_of_other_formulas": [{"formula": "Ni2ZrAl", "space_group": "P6_3/mmc", "share_of_atoms": 0.444, "formation_energy_eV_per_atom": -0.639, "structure_is_from": "OQMD"}, {"formula": "ZrNiAl", "space_group": "P-62m", "share_of_atoms": 0.333, "formation_energy_eV_per_atom": -0.677, "structure_is_from": "the Materials Project"}, {"formula": "NiAl", "space_group": "Pm-3m", "share_of_atoms": 0.222, "formation_energy_eV_per_atom": -0.676, "structure_is_from": "the Materials Project"}], "energy_above_that_mixture_meV_per_atom": 85}, "notes_on_the_results": {"notes": ["No lower state came from starting with parallel or opposed spins."]}, "run_times": {"relaxation_and_ground_state": ["The learned potential PET-OMat, first guess at the structure, which DFT may not use (18 atoms): 11 s on 4 vCPUs (AMD EPYC).", "r²SCAN single point, 2 runs (18 atoms): 17 s (144 k-points, light settings) and 41 s (48 k-points, spin-polarised) on 4 vCPUs (Intel Xeon).", "r²SCAN single point, 9 runs (18 atoms): from 11 s to 35 s (both of those: 144 k-points, spin-polarised, light settings) on 16 vCPUs, summing to 2.8 min.", "r²SCAN relaxation (18 atoms, 160 k-points, 7 steps): 27 s on 16 vCPUs (Intel Xeon).", "r²SCAN single point with band energies (18 atoms, 200 k-points, bands at 190 k-points): 37 s on 16 vCPUs (Intel Xeon).", "Together these used 67 vCPU-minutes."]}}